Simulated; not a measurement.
{"formula": "MnSn3Br8", "space_group": "R-3m", "property": "magnetic ground state among collinear orders", "method": {"name": "r²SCAN+U+rVV10 (U = 1.7 eV on Mn)", "program": "dft", "known_error": "On oxides and halides with a U in our tests, it told rightly whether a magnet has a net moment or is an antiferromagnet in 158 of 184, missed measured ordered moments by 0.3 μB on average, and gave an order to 10 of 11 that really have none. Its competing phases and elements may have used any of our builds. Put on one zero, their energies agreed within 0.13 meV per atom in nine of ten, but about one magnetic run in fifty ended in another state."}, "notes": ["The moments are spins alone, and a site's is that within a sphere whose radius is about 0.4 of its atom's shortest bond.", "The values with spin–orbit coupling rest on a further run, with no atom moved and the spins started along c. All the others leave it out.", "In our tests on five chlorides and bromides, the gap in r²SCAN with a U was up to 1.5 eV too narrow."], "caution": "Some of these results are doubtful; see the notes after them.", "structure": {"cell": {"a": 8.438, "c": 18.927}, "sites": [["Mn", "3a", 0, 0, 0], ["Sn", "9e", 0.5, 0, 0], ["Br", "6c", 0, 0, 0.2441], ["Br", "18h", 0.1525, 0.8475, 0.0831]], "relaxed_in": "r²SCAN+U+rVV10 (U = 1.7 eV on Mn)", "starting_structure": "a calculated one from the Alexandria database"}, "values": {"magnetic_order": "antiferromagnetic", "kind_of_order_is_decided_in_this_method": true, "net_moment_μB_per_formula_unit": 0.0, "site_moments_μB": {"Mn": [4.58, -4.58]}, "with_spin_orbit": {"sizes_of_spin_moments_μB": {"Mn": 4.58}}, "without_it_on_the_same_k_points": {"sizes_of_spin_moments_μB": {"Mn": 4.58}}, "list_of_orders": [{"order": "the ground state's order (spins opposed in 2/3 of the Mn–Mn pairs at 7.97 Å)", "energy_meV_per_magnetic_atom": -0.9}, {"order": "spins opposed in 1/3 of the Mn–Mn pairs at 7.97 Å", "energy_meV_per_magnetic_atom": -0.7}, {"order": "spins opposed in all of the Mn–Mn pairs at 7.97 Å", "energy_meV_per_magnetic_atom": -0.7}, {"order": "parallel spins", "energy_meV_per_magnetic_atom": 0}]}, "ground_state": {"method": "r²SCAN+U+rVV10", "program": "dft", "energy_above_hull_meV_per_atom": 49}, "notes_on_the_results": {"notes": ["By their coarse meshes of k-points, the list's energies can be several meV off.", "Spins are opposed in 2/3 of the Mn–Mn pairs at 7.97 Å and in 2/3 at 8.44 Å. The spins form alternating (012) layers, 5.8 Å apart. With its spins parallel, the net moment is 5.00 μB per formula unit, which counts the spin outside the spheres too. The spins lie 8.0 Å or more apart and hardly couple, so they would be paramagnetic at all but the lowest temperatures.", "This is the lowest state found from seven collinear starts. The list's distances and energies, per Mn, are from rougher runs with fewer k-points, on the structure relaxed from parallel spins. With the full k-points, and relaxed only where that promised a gain, this state lies 0.9 meV per Mn below parallel spins. Relaxing this order promised next to no gain, so its structure is the one to which the parallel start relaxed."]}}